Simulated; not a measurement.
{"formula": "Sr2Pd6Ge3", "space_group": "P-62m", "property": "relaxed structure and formation energy", "method": {"name": "r²SCAN", "program": "dft", "known_error": "On alloys and other crystals with few anions or none in our tests, it missed measured formation enthalpies by 0.05 eV per atom and volumes by 1.5% on average. Its competing phases and elements may have used any of our builds. Put on one zero, their energies agreed within 0.13 meV per atom in nine of ten, but about one magnetic run in fifty ended in another state."}, "notes": ["A learned potential took the relaxation's first steps, and DFT finished it. No distortion of lower symmetry was looked for, except any that an order of spins or orbitals brings, so the crystal may be unstable against one.", "The hull is built from a list of measured and predicted phases of these elements, in the same method. Most of those were relaxed by a learned potential and then loosely by DFT, which in a few left the potential's cell as it was.", "In our tests the cohesive energies of 22 transition metals missed by 0.4 eV per atom on average, and a compound carries its elements' errors in proportion.", "The states at the Fermi level are averaged over about 0.1 eV.", "A label such as Pd1 counts that element's sites, in the structure's order.", "The formation energy is relative to fcc Sr (ferromagnetic in r²SCAN, unlike the real metal; the moments lower that metal by about 8 meV per Sr atom), fcc Pd (ferromagnetic in r²SCAN, unlike the real metal; the moments lower that metal by about 10 meV per Pd atom) and diamond Ge.", "Our list of phases has no other structure of this formula, so none was compared."], "values": {"formation_energy_eV_per_atom": -0.625, "energy_above_hull_meV_per_atom": 70, "cohesive_energy_eV_per_atom": 4.25, "band_gap_eV": 0.0, "states_at_fermi_level_per_eV_per_atom": 0.38, "unenhanced_sommerfeld_coefficient_mJ_per_K2_per_mol_of_atoms": 0.9, "density_g_per_cm3": 8.02, "volume_Å3_per_atom": 19.41, "magnetic_order": "none", "dimensions_of_bonding": 3, "is_polar": false, "nearest_neighbours_Å": {"Pd–Ge": 2.47, "Sr–Pd": 3.11}, "neighbours": {"Sr": "9 Pd (3 at 3.11 and 6 at 3.43 Å) and 6 Ge at 3.23 Å", "Pd1": "2 Ge at 2.47 Å, 6 Pd (2 at 2.71 and 4 at 2.94 Å) and 2 Sr at 3.11 Å", "Pd2": "3 Ge (1 at 2.54 and 2 at 2.55 Å), 4 Pd at 2.94 Å and 4 Sr at 3.43 Å", "Ge": "5 Pd (2 at 2.47, 1 at 2.54 and 2 at 2.55 Å) and 4 Sr at 3.23 Å"}, "lowest_mixture_of_other_formulas": [{"formula": "SrPd3Ge", "space_group": "I4_1md", "share_of_atoms": 0.568, "formation_energy_eV_per_atom": -0.696, "structure_is_by_analogy": true}, {"formula": "SrPd2Ge2", "space_group": "I4/mmm", "share_of_atoms": 0.227, "formation_energy_eV_per_atom": -0.731, "structure_is_from": "the Materials Project"}, {"formula": "SrPd5Ge3", "space_group": "Pnma", "share_of_atoms": 0.204, "formation_energy_eV_per_atom": -0.655, "structure_is_by_analogy": true}], "energy_above_that_mixture_meV_per_atom": 70}, "structure": {"cell": {"a": 7.555, "c": 4.32}, "sites": [["Sr", "2c", "1/3", "2/3", 0], ["Pd", "3f", 0.207, 0, 0], ["Pd", "3g", 0.7026, 0, 0.5], ["Ge", "3g", 0.3668, 0, 0.5]], "relaxed_in": "r²SCAN", "before_relaxation": {"source": "a calculated one from the Alexandria database", "space_group": "P-62m", "cell": {"a": 7.598, "c": 4.376}, "sites": [["Sr", "2c", "1/3", "2/3", 0], ["Pd", "3f", 0.2074, 0, 0], ["Pd", "3g", 0.7017, 0, 0.5], ["Ge", "3g", 0.3668, 0, 0.5]]}}, "notes_on_the_results": {"notes": ["No lower state came from starting with parallel spins."]}, "run_times": {"relaxation_and_ground_state": ["The learned potential PET-MAD, first guess at the structure, which DFT may not use (11 atoms): 12 s on 4 vCPUs (Intel Xeon).", "r²SCAN single point, 5 runs (11 atoms): from 14 s (54 k-points, spin-polarised) to 69 s (588 k-points) on 4 vCPUs (Intel Xeon), summing to 3.6 min.", "r²SCAN relaxation (11 atoms, 225 k-points, 4 steps): 7 s on 16 vCPUs (AMD EPYC).", "r²SCAN single point with band energies (11 atoms, 243 k-points, bands at 116 k-points): 15 s on 16 vCPUs (AMD EPYC).", "Together these used 21 vCPU-minutes."]}}